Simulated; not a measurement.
{"material": "monolayer α-In₂Se₃ (octahedral In down) on Au(100)", "family": "contacts to monolayer semiconductors", "design": {"channel": "octa-down-In2Se3", "contact": "Au", "face": "(100)"}, "system": "monolayer α-In₂Se₃ (octahedral In down) on Au(100)", "channel": "α-In₂Se₃ (octahedral In down)", "contact": "Au", "contact_structure": "fcc", "contact_face": "(100)", "method": "One unstrained sheet on a slab of the contact, relaxed in r²SCAN+rVV10 by our DFT code, with 0.1 eV of Gaussian smearing, from a structure that the learned potential PET-MAD had chosen and relaxed. The free sheet's HSE06 band edges, with spin–orbit shifts from r²SCAN in VASP, are placed by the electrostatic potential at the sheet's innermost atoms. The values are the cells' weighted mean.", "check_against_measurements": {"summary": "Against published spectra of 18 monolayers on clean conductors (such as those of Bruix et al.), hole barriers were 0.20 eV off (root mean square, and 0.64 at worst), and the change from one channel to another 0.13 eV off, while three monolayer transistors' electron barriers (Xing et al. and Liu et al.) were 0.16 to 0.63 eV under the calculated ones. The change from one contact to another is much less sure: in those spectra it was 0.23 eV off, no better than predicting no change (0.20), and in devices, mostly of thicker flakes that were calculated as one sheet, it was 0.34 eV off against 0.42, a gain that rests on one laboratory's series, with only 5 of 14 large calculated changes measured at half their size or more. One more measured contact gave no result, as its relaxation didn't settle. A later comparison, with one spectrum each of MoSSe, WSSe, PtTe₂, phosphorene, arsenene and PbI₂ (such as that of Sakano et al.), was worse: their hole barriers were 0.38 eV off (0.73 for phosphorene), and a change of channel 0.41 eV, against 0.73 for predicting none. Beyond those, only the dichalcogenides of Mo and W, PtSe₂, InSe and GaSe were compared. The other properties, the metallic compounds and most of the other contacts weren't.", "properties": {"electron barrier": {"bar": "missed, with an error of 0.23 eV in a change of contact in spectra, against 0.20 for predicting no change, though it met the bar in devices and, over all the spectra, for a change of channel", "least_change_taken_as_resolved": "0.45 eV"}, "hole barrier": {"bar": "missed, with an error of 0.23 eV in a change of contact in spectra, against 0.20 for predicting no change, though it met the bar in devices and, over all the spectra, for a change of channel", "least_change_taken_as_resolved": "0.45 eV"}}, "failed": {"a barrier's change between two contacts, against spectra": "an error in a change of 0.23 eV, against a bar of 0.40 and 0.20 for predicting no change, though it beat that against devices"}}, "limits": "This is an ideal, clean and static contact to an undoped sheet, unlike a metal that is evaporated straight onto one. The free sheet's edges are moved rigidly, which leaves out the contact's screening of the gap and the mixing of their states. Barriers read from transistors can be far lower. Only pure Fe, Co and Ni have spin, and no charge density wave is looked for, though a contact's free top layer can relax into one. The sheet can shift one thin slab's work function by up to about 0.3 eV.", "notes": ["its edges are moved with the potential at its middle, so once carriers enter a band that lies on one side, the barriers can be off by about 0.3 eV"], "caution": "Some of these results are doubtful; see the notes after them.", "definitions": "The electron barrier is the sheet's conduction edge less the Fermi level, and the hole barrier the Fermi level less its valence edge. The spacing is between the two facing planes of atoms. The work of separation parts the two without letting either relax.", "free_sheet": {"structure": "α", "lattice_A": [4.028, 4.028], "ionisation_energy_eV": 6.893, "electron_affinity_eV": 5.355}, "values": {"electron_barrier_eV": -0.437, "hole_barrier_eV": 1.974, "work_function_of_slab_underside_eV": 5.174, "vacuum_level_change_on_adding_sheet_eV": -1.266, "rigid_work_of_separation_J_per_m2": 0.788, "spacing_between_outer_planes_A": 2.44}, "cells": [{"contact_thickness": "5 planes", "contact_strains": [0.021, -0.0176], "area_A2": 42.15, "weight": 0.5, "values": {"electron_barrier_eV": -0.45, "hole_barrier_eV": 1.988, "work_function_of_slab_underside_eV": 5.16, "vacuum_level_change_on_adding_sheet_eV": -1.268, "rigid_work_of_separation_J_per_m2": 0.764, "spacing_between_outer_planes_A": 2.463}, "largest_force_eV_per_A": 0.018, "structure_from_learned_potential": {"cell_A": [[4.028, 0.0, 0.0], [-2.014, 10.465, 0.0], [0.0, 0.0, 31.601]], "symbols": ["Se", "In", "Se", "In", "Se", "Se", "In", "Se", "In", "Se", "Se", "In", "Se", "In", "Se", "Au", "Au", "Au", "Au", "Au", "Au", "Au", "Au", "Au", "Au", "Au", "Au", "Au", "Au", "Au", "Au", "Au", "Au", "Au", "Au", "Au", "Au", "Au", "Au", "Au"], "positions_A": [[2.798, 1.648, 24.601], [2.801, 3.968, 23.364], [2.806, 3.995, 20.82], [4.809, 2.803, 19.24], [2.769, 1.641, 17.833], [4.817, 5.141, 24.574], [4.825, 7.453, 23.316], [4.869, 7.43, 20.769], [6.874, 6.295, 19.106], [4.818, 5.072, 17.738], [2.812, 8.602, 24.558], [2.796, 10.947, 23.382], [2.797, 10.934, 20.836], [4.83, 9.767, 19.211], [2.883, 8.64, 17.75], [2.003, 2.096, 15.345], [0.004, -0.0, 15.276], [2.02, 6.299, 15.275], [-0.017, 4.181, 15.323], [0.026, 8.364, 15.346], [0.0, 2.093, 13.26], [2.014, 0.0, 13.26], [0.0, 6.279, 13.26], [2.014, 4.186, 13.26], [2.014, 8.372, 13.26], [2.014, 2.093, 11.165], [0.0, 0.0, 11.165], [2.014, 6.279, 11.165], [0.0, 4.186, 11.165], [0.0, 8.372, 11.165], [0.0, 2.093, 9.063], [2.014, 0.0, 9.063], [0.0, 6.279, 9.063], [2.014, 4.186, 9.063], [2.014, 8.372, 9.063], [2.014, 2.093, 7.0], [0.0, 0.0, 7.0], [2.014, 6.279, 7.0], [0.0, 4.186, 7.0], [0.0, 8.372, 7.0]]}, "structure_after_dft": {"cell_A": [[4.028, 0.0, 0.0], [-2.014, 10.465, 0.0], [0.0, 0.0, 31.601]], "symbols": ["Se", "In", "Se", "In", "Se", "Se", "In", "Se", "In", "Se", "Se", "In", "Se", "In", "Se", "Au", "Au", "Au", "Au", "Au", "Au", "Au", "Au", "Au", "Au", "Au", "Au", "Au", "Au", "Au", "Au", "Au", "Au", "Au", "Au", "Au", "Au", "Au", "Au", "Au"], "positions_A": [[2.813, 1.626, 24.554], [2.816, 3.95, 23.322], [2.835, 4.003, 20.782], [4.853, 2.835, 19.164], [2.817, 1.661, 17.766], [4.83, 5.12, 24.546], [4.826, 7.439, 23.305], [4.876, 7.464, 20.763], [6.904, 6.312, 19.113], [4.861, 5.124, 17.693], [2.812, 8.602, 24.54], [2.812, 10.928, 23.323], [2.802, 10.966, 20.782], [4.824, 9.791, 19.159], [2.863, 8.645, 17.719], [1.966, 2.088, 15.273], [-0.003, -0.006, 15.244], [2.033, 6.285, 15.246], [-0.052, 4.177, 15.273], [0.039, 8.362, 15.279], [0.0, 2.093, 13.235], [2.014, 0.0, 13.235], [0.0, 6.279, 13.235], [2.014, 4.186, 13.235], [2.014, 8.372, 13.235], [2.014, 2.093, 11.181], [0.0, 0.0, 11.181], [2.014, 6.279, 11.181], [0.0, 4.186, 11.181], [0.0, 8.372, 11.181], [0.0, 2.093, 9.132], [2.014, 0.0, 9.132], [0.0, 6.279, 9.132], [2.014, 4.186, 9.132], [2.014, 8.372, 9.132], [2.014, 2.093, 7.111], [0.0, 0.0, 7.111], [2.014, 6.279, 7.111], [0.0, 4.186, 7.111], [0.0, 8.372, 7.111]]}}, {"contact_thickness": "6 planes", "contact_strains": [0.021, -0.0176], "area_A2": 42.15, "weight": 0.5, "values": {"electron_barrier_eV": -0.423, "hole_barrier_eV": 1.961, "work_function_of_slab_underside_eV": 5.189, "vacuum_level_change_on_adding_sheet_eV": -1.265, "rigid_work_of_separation_J_per_m2": 0.812, "spacing_between_outer_planes_A": 2.418}, "largest_force_eV_per_A": 0.016, "structure_from_learned_potential": {"cell_A": [[4.028, 0.0, 0.0], [-2.014, 10.465, 0.0], [0.0, 0.0, 33.699]], "symbols": ["Se", "In", "Se", "In", "Se", "Se", "In", "Se", "In", "Se", "Se", "In", "Se", "In", "Se", "Au", "Au", "Au", "Au", "Au", "Au", "Au", "Au", "Au", "Au", "Au", "Au", "Au", "Au", "Au", "Au", "Au", "Au", "Au", "Au", "Au", "Au", "Au", "Au", "Au", "Au", "Au", "Au", "Au", "Au"], "positions_A": [[2.777, 9.937, 26.699], [2.782, 12.265, 25.481], [2.81, 12.33, 22.937], [4.816, 11.158, 21.341], [2.776, 9.997, 19.929], [4.798, 13.438, 26.692], [4.807, 15.749, 25.433], [4.874, 15.785, 22.886], [6.881, 14.638, 21.243], [4.822, 13.43, 19.855], [2.795, 16.908, 26.664], [2.773, 19.244, 25.47], [2.808, 19.282, 22.926], [4.848, 18.122, 21.298], [2.897, 16.974, 19.862], [1.998, 2.09, 17.434], [-0.011, 0.006, 17.449], [2.037, 6.273, 17.451], [0.004, 4.205, 17.383], [0.005, 8.373, 17.377], [0.0, 2.093, 15.365], [2.014, 0.0, 15.365], [0.0, 6.279, 15.365], [2.014, 4.186, 15.365], [2.014, 8.372, 15.365], [2.014, 2.093, 13.266], [0.0, 0.0, 13.266], [2.014, 6.279, 13.266], [0.0, 4.186, 13.266], [0.0, 8.372, 13.266], [0.0, 2.093, 11.165], [2.014, 0.0, 11.165], [0.0, 6.279, 11.165], [2.014, 4.186, 11.165], [2.014, 8.372, 11.165], [2.014, 2.093, 9.063], [0.0, 0.0, 9.063], [2.014, 6.279, 9.063], [0.0, 4.186, 9.063], [0.0, 8.372, 9.063], [0.0, 2.093, 7.0], [2.014, 0.0, 7.0], [0.0, 6.279, 7.0], [2.014, 4.186, 7.0], [2.014, 8.372, 7.0]]}, "structure_after_dft": {"cell_A": [[4.028, 0.0, 0.0], [-2.014, 10.465, 0.0], [0.0, 0.0, 33.699]], "symbols": ["Se", "In", "Se", "In", "Se", "Se", "In", "Se", "In", "Se", "Se", "In", "Se", "In", "Se", "Au", "Au", "Au", "Au", "Au", "Au", "Au", "Au", "Au", "Au", "Au", "Au", "Au", "Au", "Au", "Au", "Au", "Au", "Au", "Au", "Au", "Au", "Au", "Au", "Au", "Au", "Au", "Au", "Au", "Au"], "positions_A": [[2.805, 9.965, 26.617], [2.794, 12.289, 25.379], [2.865, 12.321, 22.841], [4.886, 11.165, 21.22], [2.851, 9.984, 19.821], [4.809, 13.455, 26.606], [4.797, 15.779, 25.371], [4.899, 15.78, 22.833], [6.932, 14.645, 21.181], [4.89, 13.468, 19.757], [2.787, 16.938, 26.608], [2.805, 19.266, 25.387], [2.81, 19.286, 22.848], [4.826, 18.117, 21.231], [2.862, 16.98, 19.783], [1.943, 2.074, 17.375], [-0.074, -0.002, 17.376], [2.075, 6.268, 17.385], [0.025, 4.19, 17.354], [0.001, 8.369, 17.357], [0.0, 2.093, 15.331], [2.014, 0.0, 15.331], [0.0, 6.279, 15.331], [2.014, 4.186, 15.331], [2.014, 8.372, 15.331], [2.014, 2.093, 13.277], [0.0, 0.0, 13.277], [2.014, 6.279, 13.277], [0.0, 4.186, 13.277], [0.0, 8.372, 13.277], [0.0, 2.093, 11.224], [2.014, 0.0, 11.224], [0.0, 6.279, 11.224], [2.014, 4.186, 11.224], [2.014, 8.372, 11.224], [2.014, 2.093, 9.173], [0.0, 0.0, 9.173], [2.014, 6.279, 9.173], [0.0, 4.186, 9.173], [0.0, 8.372, 9.173], [0.0, 2.093, 7.148], [2.014, 0.0, 7.148], [0.0, 6.279, 7.148], [2.014, 4.186, 7.148], [2.014, 8.372, 7.148]]}}], "notes_on_the_results": {"known_limit": "For monolayer α-In₂Se₃ (octahedral In down) on Au(100), the barriers depend on where in the sheet its HSE06 edges are lined up. If r²SCAN+rVV10's potential is read at the face that is away from the contact, in place of the innermost atoms, the electron barrier is about 0.32 eV higher, and the hole barrier as much lower, which is 21% of the sheet's gap. Which reading is the better is untested here, so that is an uncertainty, and not a correction. Both come from the same runs of our DFT code, and differ because the contact doesn't shift the potential evenly through the sheet.", "notes": ["the sheet is polar, so its ionisation energy and affinity are those of the side that faces the contact; on the free sheet's far side the vacuum level differs from that side's by −1.36 eV, in r²SCAN", "in the slab's own method the sheet's conduction edge lies at −0.57 eV from the Fermi level, so with 0.1 eV of smearing electrons enter that band and hold the Fermi level there; the electron barrier uses HSE06's edge with its spin–orbit shift, which lies at +0.13 eV from that one", "some of the sheet's atoms lie about a bond's length from the contact's, so mixed states may lie in its gap"]}, "run_times": ["starting structure from the learned potential PET-MAD, 2 runs (40 to 45 atoms): 47 to 52 s each on 16 vCPUs (AMD EPYC).", "r²SCAN+rVV10 relaxation in our DFT code, 2 runs (40 to 45 atoms): 154 to 196 s each on 16 vCPUs (AMD EPYC).", "r²SCAN+rVV10 single point in our DFT code, 2 runs (40 to 45 atoms): 193 to 209 s each on 16 vCPUs (Intel Xeon).", "r²SCAN+rVV10 single points on the whole and its two parts in our DFT code, 2 runs (40 to 45 atoms): 145 to 188 s each on 16 vCPUs (Intel Xeon)."]}